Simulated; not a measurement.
{"formula": "Sr2MnTiO6", "space_group": "P4/mmm", "property": "band gap and magnetic moments under pressure", "method": {"name": "r²SCAN+U (U = 1.7 eV on Mn and 1.4 eV on Ti), from cells of slightly less and more volume with the shape and atoms relaxed, at 0 K", "program": "dft", "known_error": "In our tests of r²SCAN on nine mostly stiff crystals without moments, the gap's dE/d ln V was on average 1.0 eV from the measured one and its dE/dP 7 meV per GPa, though a soft crystal's error per GPa can be many times that, and those tests say nothing of a magnet's slopes."}, "notes": ["The remaining notes are on the crystal's structure and ground state.", "In our tests on oxides, the gap in r²SCAN with a U missed measured ones by 0.5 eV on average, and was about as often too wide as too narrow.", "r²SCAN+U can choose the wrong magnetic order, or give one to a crystal that really has none."], "structure": {"cell": {"a": 3.859, "c": 7.701}, "sites": [["Sr", "2g", 0, 0, 0.2441], ["Mn", "1c", 0.5, 0.5, 0], ["Ti", "1d", 0.5, 0.5, 0.5], ["O", "2e", 0, 0.5, 0.5], ["O", "2f", 0, 0.5, 0], ["O", "2h", 0.5, 0.5, 0.2444]], "relaxed_in": "r²SCAN+U (U = 1.7 eV on Mn and 1.4 eV on Ti)", "starting_structure": "a calculated one from the Materials Project"}, "values": {"gap_slope_with_pressure_meV_per_GPa": 24.4, "gap_slope_with_log_volume_eV": -4.58, "least_direct_gap_slope_with_log_volume_eV": -4.59, "log_moment_slope_with_log_volume": 0.46, "hydrostatic_bulk_modulus_GPa": 188}, "ground_state": {"method": "r²SCAN+U", "program": "dft", "energy_above_hull_meV_per_atom": 21, "band_gap_eV": 0.68, "magnetic_order": "antiferromagnetic"}, "notes_on_the_results": {"notes": ["With 2% less and more volume (steps of 0.02 in ln V), and the shape and atoms relaxed, in the same magnetic order, the pressure changes by +3.92 and −3.58 GPa, which is a bulk modulus of 188 GPa. Each 1% of volume changes a by 0.33% and c by 0.34%.", "The r²SCAN+U gap changes by +92 meV when squeezed and by −91 meV when stretched, so dE/d ln V is −4.58 eV and dE/dP is 24.4 meV per GPa.", "The gap stays direct, so the least direct gap has nearly the same slope.", "The integral of the spin density's size, which is 0.32 μB per atom, changes by −0.89% when squeezed and by +0.96% when stretched, so d ln m/d ln V is 0.46.", "The remaining notes are on the crystal's structure and ground state.", "The crystal lies 21 meV per atom above another structure of this formula, one from the Materials Project in space group Fm-3m."]}, "run_times": {"this_property": ["r²SCAN+U relaxation in a fixed cell, 5 runs (20 atoms, 200 k-points, spin-polarised): from 14 s to 33 s (both of those: 2 steps) on 16 vCPUs, summing to 2.2 min.", "r²SCAN+U single point with band energies, 3 runs (20 atoms, 200 k-points, bands at 29 k-points, spin-polarised): 20 to 31 s each on 16 vCPUs (Intel Xeon), summing to 72 s.", "Together these used 54 vCPU-minutes."]}}